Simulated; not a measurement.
{"formula": "Sr(N3)2", "space_group": "Fddd", "property": "relaxed structure and ground state", "method": {"name": "r²SCAN0", "program": "dft", "in_general": "The crystal is relaxed with density functional theory in a plane-wave PAW code, using r²SCAN0, a hybrid of r²SCAN with a quarter of exact exchange, with spin. DFT starts from a learned potential's guess (PET-MAD or PET-OMat) where that lies near the starting structure, and from the starting structure too where the guess goes far. A few collinear magnetic orders are tried wherever a moment survives, and the relaxation keeps the starting symmetry unless such an order lowers it. All this is at 0 K, for perfectly ordered crystals, without zero-point energy, spin–orbit coupling, a Hubbard U or long-range dispersion forces. Here r²SCAN relaxes each crystal first and searches its magnetic orders. r²SCAN0 then relaxes it again on a coarser k-mesh, and its energy is corrected to the usual mesh by the change that r²SCAN shows between the two. In HSE06, where we tested it, that leaves an error of about 2 meV per atom in an insulator, and up to 20 in a metal. Where both functionals give a crystal no moments and a gap of over 0.15 eV, and r²SCAN shows that the coarser mesh displaces its structure, that is corrected in the same way."}, "structure": {"origin_choice": 2, "cell": {"a": 6.077, "b": 11.537, "c": 11.797}, "sites": [["Sr", "8a", 0.125, 0.125, 0.125], ["N", "16g", 0.125, 0.125, 0.5003], ["N", "32h", 0.0187, 0.309, 0.9985]], "relaxed_in": "r²SCAN0", "starting_structure": "a measured one from the Crystallography Open Database", "before_relaxation": {"space_group": "Fddd", "origin_choice": 2, "cell": {"a": 6.12, "b": 11.546, "c": 11.826}, "sites": [["Sr", "8a", 0.125, 0.125, 0.125], ["N", "16g", 0.125, 0.125, 0.4996], ["N", "32h", 0.0222, 0.3099, 0.9991]]}}, "values": {"volume_Å3_per_atom": 14.77, "density_g_per_cm3": 2.76, "formation_energy_eV_per_atom": -0.149, "band_gap_eV": 6.03, "least_direct_gap_eV": 6.08, "magnetic_order": "none"}, "measured": ["Measured at an unlisted temperature: a = 6.120 Å, b = 11.546 Å and c = 11.826 Å (Reckeweg and Simon, Zeitschrift für Naturforschung B 58, 1097, 2003; COD 7222771). The relaxed volume is 1.0% smaller. In the measured cell, the relaxed fractional coordinates put every atom within 0.03 Å of its measured place."], "notes_on_the_results": {"notes": ["Relaxed Sr(N₃)₂: space group Fddd, 14 atoms in the primitive cell, 14.77 Å³ per atom, 2.76 g/cm³", "Neighbours: Sr has 8 N (4 at 2.67 and 4 at 2.72 Å) [SrN₈ square antiprism; 4 more N at 3.38 Å]. N1 has 2 N at 1.16 Å (179° apart). N2 has 1 N at 1.16 Å and 2 Sr at 2.67 and 2.72 Å.", "Formation energy: −0.149 eV per atom, from fcc Sr (space group Fm-3m, ferromagnetic in the lowest state that our search found in r²SCAN0, unlike the real metal) and N₂ molecules.", "Magnetism: no moments.", "r²SCAN had relaxed the crystal to 14.91 Å³ per atom.", "Band gap (r²SCAN0): 6.03 eV, indirect, from the zone-boundary point k = (0.5, 0.5, 0.5) to Γ. The least direct gap is 6.08 eV, at Γ. On this structure r²SCAN's gap is 4.21 eV, and its least direct gap is 4.26 eV. Here k is in the reciprocal axes of the conventional cell."]}, "run_times": {"this_calculation": ["r²SCAN single point, 4 runs (14 atoms): from 7 s (3×3×3 k-mesh) to 18 s (6×6×6 k-mesh) on 4 vCPUs (AMD EPYC), summing to 44 s.", "r²SCAN relaxation (14 atoms, 45 k-points, 6 steps): 31 s on 4 vCPUs (AMD EPYC).", "r²SCAN0 relaxation (14 atoms, 3×3×3 k-mesh, 6 steps): 17 s on 16 vCPUs (AMD EPYC).", "r²SCAN single point with band energies, 2 runs (14 atoms, 45 k-points): 8 s (bands at 57 k-points) and 9 s (bands at 11 k-points) on 4 vCPUs (AMD EPYC).", "r²SCAN0 single point with band energies (14 atoms, 3×3×3 k-mesh, bands at 3 k-points): 8 s on 16 vCPUs (AMD EPYC).", "Together these used 13 vCPU-minutes."]}}